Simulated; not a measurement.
{"material": "amorphous Hf₀.₈Mg₀.₂O₁.₈ on 4H-SiC", "family": "amorphous insulators on GaN and silicon carbide", "design": {"channel": "4H-SiC", "host": "Hf", "guest": "Mg", "share": 0.2, "nitrogen": 0}, "what": "one periodic stack of amorphous Hf₀.₈Mg₀.₂O₁.₈ and 4H-SiC(0001), with two interfaces", "formula": "Hf28Mg7C120H24O75Si120", "method": "Quenched from the melt with the learned potential PET-MAD, and partly relaxed in r²SCAN with the channel's inner planes held. The barriers use this stack's line-up, HSE06 edges for the channel, and dielectric-dependent PBE0 edges for the vibrating glass. The channel is two mirrored halves, whose backs are capped with hydrogen and face each other across a gap.", "check_against_measurements": {"summary": "Barriers for holes were compared with 18 photoemission values from three groups, mostly of simple oxides on GaN. A change of insulator within one group's values was 0.63 eV off, against 1.03 eV for predicting no change, but among the metal oxides alone it was hardly better than predicting no change. Barriers for electrons failed the same check (1.6 eV off, no better than no change), and oxynitrides, the interface's own dipole and the other properties are unchecked.", "properties": {"barrier for holes": {"bar": "missed, with an error in a change of 0.63 eV, where 0.5 was allowed and predicting no change gives 1.03", "least_change_taken_as_resolved": "0.65 eV"}}, "failed": {"barrier for electrons": "an error in a change of 1.63 eV, against a bar of 0.50 and 1.60 for predicting no change"}}, "known_limit": "Against 12 measured cases on GaN and SiC, ten of this method's conduction edges were within about 0.8 eV, as often high as low. MgO's was about 3 eV too low, and that of an oxide of Al and Ti 1.5 eV too high. So a change in the barrier for electrons between insulators was no better than predicting none.", "caveats": ["By our own rule, a cell is partly crystallised if its cations' strongest Bragg peak is over half a perfect crystal's. Glassy ones have 0.15 to 0.4 of it, and some lie between.", "The hybrid's gaps of these glasses can miss those of real films by about 2 eV either way. Silica's is 9.9 eV against a measured 8.9 (Afanas'ev and Stesmans, 2000), and MgO's barriers on GaN are 2.3 eV for holes and 0.1 for electrons, against a measured 1.2 and 2.8 (Supardan and colleagues, 2019)."], "against_photoemission": "This very pair wasn't compared. In the check's HfO₂ on 4H-SiC, the insulator's conduction edge over the channel's valence edge is 0.23 eV above one group's measured value, and the barrier for holes is 0.57 eV above one group's measured value. This design may miss by another amount.", "quench_ps": 14.1, "partly_crystallised": false, "strongest_bragg_peak_of_the_cations": 0.374, "barriers_ev": {"electrons": 1.256, "holes": 1.795}, "r2scan_gap_at_one_k_point_ev": 2.82, "largest_force_left_ev_angstrom": 0.069, "structure_from_learned_potential": {"lattice_angstrom": [[9.228, 5.328, 0.0], [-9.228, 5.328, 0.0], [0.0, 0.0, 43.807]], "sites_fractional": [["Si", 0.0055, 0.5084, 0.6266], ["Si", 0.1706, 0.8379, 0.6258], ["Si", 0.9996, 0.0025, 0.6265], ["Si", 0.1729, 0.3381, 0.6251], ["Si", 0.3379, 0.6704, 0.6241], ["Si", 0.3339, 0.1675, 0.6233], ["Si", 0.5046, 0.5039, 0.6245], ["Si", 0.6678, 0.8365, 0.6256], ["Si", 0.5036, 0.0072, 0.6261], ["Si", 0.6714, 0.3395, 0.6262], ["Si", 0.8358, 0.6731, 0.6257], ["Si", 0.8357, 0.1711, 0.6271], ["C", 0.1697, 0.6713, 0.6112], ["C", 0.3354, 0.0018, 0.6109], ["C", 0.1662, 0.1685, 0.611], ["C", 0.337, 0.5028, 0.6106], ["C", 0.5032, 0.8393, 0.6116], ["C", 0.5032, 0.3354, 0.6111], ["C", 0.6695, 0.6708, 0.611], ["C", 0.8349, 0.0045, 0.6119], ["C", 0.6713, 0.1726, 0.612], ["C", 0.8373, 0.5057, 0.612], ["C", 0.0034, 0.8381, 0.6121], ["C", 0.0038, 0.3387, 0.613], ["Si", 0.1667, 0.6674, 0.5681], ["Si", 0.3335, 0.9997, 0.5678], ["Si", 0.1659, 0.1667, 0.5679], ["Si", 0.3337, 0.5001, 0.5677], ["Si", 0.5007, 0.8347, 0.5682], ["Si", 0.5009, 0.3336, 0.5679], ["Si", 0.6672, 0.6674, 0.568], ["Si", 0.8335, 0.0009, 0.5685], ["Si", 0.6676, 0.1676, 0.5685], ["Si", 0.834, 0.5009, 0.5684], ["Si", 0.0005, 0.8342, 0.5684], ["Si", 0.0004, 0.3342, 0.5687], ["C", 0.1667, 0.5, 0.5539], ["C", 0.3333, 0.8333, 0.5539], ["C", 0.1667, 1.0, 0.5539], ["C", 0.3333, 0.3333, 0.5539], ["C", 0.5, 0.6667, 0.5539], ["C", 0.5, 0.1667, 0.5539], ["C", 0.6667, 0.5, 0.5539], ["C", 0.8333, 0.8333, 0.5539], ["C", 0.6667, 1.0, 0.5539], ["C", 0.8333, 0.3333, 0.5539], ["C", 0.0, 0.6667, 0.5539], ["C", 0.0, 0.1667, 0.5539], ["Si", 0.1667, 0.5, 0.5106], ["Si", 0.3333, 0.8333, 0.5106], ["Si", 0.1667, 1.0, 0.5106], ["Si", 0.3333, 0.3333, 0.5106], ["Si", 0.5, 0.6667, 0.5106], ["Si", 0.5, 0.1667, 0.5106], ["Si", 0.6667, 0.5, 0.5106], ["Si", 0.8333, 0.8333, 0.5106], ["Si", 0.6667, 1.0, 0.5106], ["Si", 0.8333, 0.3333, 0.5106], ["Si", 0.0, 0.6667, 0.5106], ["Si", 0.0, 0.1667, 0.5106], ["C", 0.1667, 0.6667, 0.4962], ["C", 0.3333, 0.0, 0.4962], ["C", 0.1667, 0.1667, 0.4962], ["C", 0.3333, 0.5, 0.4962], ["C", 0.5, 0.8333, 0.4962], ["C", 0.5, 0.3333, 0.4962], ["C", 0.6667, 0.6667, 0.4962], ["C", 0.8333, 0.0, 0.4962], ["C", 0.6667, 0.1667, 0.4962], ["C", 0.8333, 0.5, 0.4962], ["C", 0.0, 0.8333, 0.4962], ["C", 0.0, 0.3333, 0.4962], ["Si", 0.1667, 0.6667, 0.4531], ["Si", 0.3333, 0.0, 0.4531], ["Si", 0.1667, 0.1667, 0.4531], ["Si", 0.3333, 0.5, 0.4531], ["Si", 0.5, 0.8333, 0.4531], ["Si", 0.5, 0.3333, 0.4531], ["Si", 0.6667, 0.6667, 0.4531], ["Si", 0.8333, 0.0, 0.4531], ["Si", 0.6667, 0.1667, 0.4531], ["Si", 0.8333, 0.5, 0.4531], ["Si", 0.0, 0.8333, 0.4531], ["Si", 0.0, 0.3333, 0.4531], ["C", 1.0, 0.5, 0.4389], ["C", 0.1667, 0.8333, 0.4389], ["C", 0.0, 0.0, 0.4389], ["C", 0.1667, 0.3333, 0.4389], ["C", 0.3333, 0.6667, 0.4389], ["C", 0.3333, 0.1667, 0.4389], ["C", 0.5, 0.5, 0.4389], ["C", 0.6667, 0.8333, 0.4389], ["C", 0.5, 1.0, 0.4389], ["C", 0.6667, 0.3333, 0.4389], ["C", 0.8333, 0.6667, 0.4389], ["C", 0.8333, 0.1667, 0.4389], ["Si", 1.0, 0.5, 0.3957], ["Si", 0.1667, 0.8333, 0.3957], ["Si", 0.0, 0.0, 0.3957], ["Si", 0.1667, 0.3333, 0.3957], ["Si", 0.3333, 0.6667, 0.3957], ["Si", 0.3333, 0.1667, 0.3957], ["Si", 0.5, 0.5, 0.3957], ["Si", 0.6667, 0.8333, 0.3957], ["Si", 0.5, 1.0, 0.3957], ["Si", 0.6667, 0.3333, 0.3957], ["Si", 0.8333, 0.6667, 0.3957], ["Si", 0.8333, 0.1667, 0.3957], ["C", 0.1667, 0.6667, 0.3813], ["C", 0.3333, 0.0, 0.3813], ["C", 0.1667, 0.1667, 0.3813], ["C", 0.3333, 0.5, 0.3813], ["C", 0.5, 0.8333, 0.3813], ["C", 0.5, 0.3333, 0.3813], ["C", 0.6667, 0.6667, 0.3813], ["C", 0.8333, 0.0, 0.3813], ["C", 0.6667, 0.1667, 0.3813], ["C", 0.8333, 0.5, 0.3813], ["C", 0.0, 0.8333, 0.3813], ["C", 0.0, 0.3333, 0.3813], ["H", 0.1667, 0.6667, 0.3568], ["H", 0.3333, 0.0, 0.3568], ["H", 0.1667, 0.1667, 0.3568], ["H", 0.3333, 0.5, 0.3568], ["H", 0.5, 0.8333, 0.3568], ["H", 0.5, 0.3333, 0.3568], ["H", 0.6667, 0.6667, 0.3568], ["H", 0.8333, 0.0, 0.3568], ["H", 0.6667, 0.1667, 0.3568], ["H", 0.8333, 0.5, 0.3568], ["H", 0.0, 0.8333, 0.3568], ["H", 0.0, 0.3333, 0.3568], ["Si", 0.9896, 0.4989, 0.9991], ["Si", 0.1628, 0.8325, 0.0], ["Si", 0.9993, 0.0028, 0.0019], ["Si", 0.1639, 0.3352, 0.0001], ["Si", 0.3284, 0.6649, 0.9986], ["Si", 0.3299, 0.1674, 0.0004], ["Si", 0.5089, 0.5004, 0.9961], ["Si", 0.6686, 0.8338, 0.9997], ["Si", 0.4949, 0.9979, 1.0], ["Si", 0.6577, 0.3259, 0.0007], ["Si", 0.8321, 0.6696, 0.0024], ["Si", 0.8295, 0.1646, 0.9984], ["C", 0.1607, 0.6638, 0.0138], ["C", 0.3307, 1.0, 0.0141], ["C", 0.1654, 0.1689, 0.0147], ["C", 0.3364, 0.5006, 0.0118], ["C", 0.4987, 0.8326, 0.013], ["C", 0.4963, 0.3315, 0.0144], ["C", 0.6654, 0.6683, 0.0145], ["C", 0.8317, 0.0014, 0.0145], ["C", 0.6633, 0.1628, 0.0139], ["C", 0.8249, 0.4974, 0.0145], ["C", 0.9994, 0.8355, 0.0152], ["C", 0.9951, 0.3335, 0.0134], ["Si", 0.1655, 0.6657, 0.0571], ["Si", 0.3332, 0.0001, 0.0574], ["Si", 0.1668, 0.1674, 0.0578], ["Si", 0.3346, 0.5003, 0.0562], ["Si", 0.4998, 0.8331, 0.057], ["Si", 0.4993, 0.3335, 0.0573], ["Si", 0.6657, 0.6666, 0.0574], ["Si", 0.8329, 0.0004, 0.0576], ["Si", 0.6661, 0.1658, 0.0574], ["Si", 0.8318, 0.4993, 0.0576], ["Si", 0.0001, 0.8337, 0.058], ["Si", 0.999, 0.3334, 0.057], ["C", 0.1667, 0.5, 0.0717], ["C", 0.3333, 0.8333, 0.0717], ["C", 0.1667, 1.0, 0.0717], ["C", 0.3333, 0.3333, 0.0717], ["C", 0.5, 0.6667, 0.0717], ["C", 0.5, 0.1667, 0.0717], ["C", 0.6667, 0.5, 0.0717], ["C", 0.8333, 0.8333, 0.0717], ["C", 0.6667, 1.0, 0.0717], ["C", 0.8333, 0.3333, 0.0717], ["C", 0.0, 0.6667, 0.0717], ["C", 0.0, 0.1667, 0.0717], ["Si", 0.1667, 0.5, 0.115], ["Si", 0.3333, 0.8333, 0.115], ["Si", 0.1667, 1.0, 0.115], ["Si", 0.3333, 0.3333, 0.115], ["Si", 0.5, 0.6667, 0.115], ["Si", 0.5, 0.1667, 0.115], ["Si", 0.6667, 0.5, 0.115], ["Si", 0.8333, 0.8333, 0.115], ["Si", 0.6667, 1.0, 0.115], ["Si", 0.8333, 0.3333, 0.115], ["Si", 0.0, 0.6667, 0.115], ["Si", 0.0, 0.1667, 0.115], ["C", 0.1667, 0.6667, 0.1294], ["C", 0.3333, 0.0, 0.1294], ["C", 0.1667, 0.1667, 0.1294], ["C", 0.3333, 0.5, 0.1294], ["C", 0.5, 0.8333, 0.1294], ["C", 0.5, 0.3333, 0.1294], ["C", 0.6667, 0.6667, 0.1294], ["C", 0.8333, 0.0, 0.1294], ["C", 0.6667, 0.1667, 0.1294], ["C", 0.8333, 0.5, 0.1294], ["C", 0.0, 0.8333, 0.1294], ["C", 0.0, 0.3333, 0.1294], ["Si", 0.1667, 0.6667, 0.1724], ["Si", 0.3333, 0.0, 0.1724], ["Si", 0.1667, 0.1667, 0.1724], ["Si", 0.3333, 0.5, 0.1724], ["Si", 0.5, 0.8333, 0.1724], ["Si", 0.5, 0.3333, 0.1724], ["Si", 0.6667, 0.6667, 0.1724], ["Si", 0.8333, 0.0, 0.1724], ["Si", 0.6667, 0.1667, 0.1724], ["Si", 0.8333, 0.5, 0.1724], ["Si", 0.0, 0.8333, 0.1724], ["Si", 0.0, 0.3333, 0.1724], ["C", 1.0, 0.5, 0.1867], ["C", 0.1667, 0.8333, 0.1867], ["C", 0.0, 0.0, 0.1867], ["C", 0.1667, 0.3333, 0.1867], ["C", 0.3333, 0.6667, 0.1867], ["C", 0.3333, 0.1667, 0.1867], ["C", 0.5, 0.5, 0.1867], ["C", 0.6667, 0.8333, 0.1867], ["C", 0.5, 1.0, 0.1867], ["C", 0.6667, 0.3333, 0.1867], ["C", 0.8333, 0.6667, 0.1867], ["C", 0.8333, 0.1667, 0.1867], ["Si", 1.0, 0.5, 0.2299], ["Si", 0.1667, 0.8333, 0.2299], ["Si", 0.0, 0.0, 0.2299], ["Si", 0.1667, 0.3333, 0.2299], ["Si", 0.3333, 0.6667, 0.2299], ["Si", 0.3333, 0.1667, 0.2299], ["Si", 0.5, 0.5, 0.2299], ["Si", 0.6667, 0.8333, 0.2299], ["Si", 0.5, 1.0, 0.2299], ["Si", 0.6667, 0.3333, 0.2299], ["Si", 0.8333, 0.6667, 0.2299], ["Si", 0.8333, 0.1667, 0.2299], ["C", 0.1667, 0.6667, 0.2443], ["C", 0.3333, 0.0, 0.2443], ["C", 0.1667, 0.1667, 0.2443], ["C", 0.3333, 0.5, 0.2443], ["C", 0.5, 0.8333, 0.2443], ["C", 0.5, 0.3333, 0.2443], ["C", 0.6667, 0.6667, 0.2443], ["C", 0.8333, 0.0, 0.2443], ["C", 0.6667, 0.1667, 0.2443], ["C", 0.8333, 0.5, 0.2443], ["C", 0.0, 0.8333, 0.2443], ["C", 0.0, 0.3333, 0.2443], ["H", 0.1667, 0.6667, 0.2687], ["H", 0.3333, 0.0, 0.2687], ["H", 0.1667, 0.1667, 0.2687], ["H", 0.3333, 0.5, 0.2687], ["H", 0.5, 0.8333, 0.2687], ["H", 0.5, 0.3333, 0.2687], ["H", 0.6667, 0.6667, 0.2687], ["H", 0.8333, 0.0, 0.2687], ["H", 0.6667, 0.1667, 0.2687], ["H", 0.8333, 0.5, 0.2687], ["H", 0.0, 0.8333, 0.2687], ["H", 0.0, 0.3333, 0.2687], ["O", 0.4605, 0.199, 0.7888], ["Mg", 0.9155, 0.3482, 0.7536], ["Mg", 0.9777, 0.3429, 0.9372], ["Hf", 0.1511, 0.1788, 0.9326], ["Hf", 0.2387, 0.0074, 0.6978], ["Hf", 0.7445, 0.2699, 0.8709], ["O", 0.0027, 0.008, 0.964], ["Hf", 0.6714, 0.6477, 0.7613], ["O", 0.1646, 0.8363, 0.963], ["O", 0.3149, 0.0179, 0.8383], ["O", 0.1018, 0.9956, 0.7956], ["Hf", 0.2175, 0.6827, 0.6928], ["Mg", 0.4541, 0.4164, 0.88], ["O", 0.1597, 0.6873, 0.9011], ["O", 0.4736, 0.826, 0.9089], ["O", 0.8427, 0.1772, 0.6653], ["O", 0.1703, 0.1559, 0.8515], ["O", 0.026, 0.8124, 0.8562], ["O", 0.6291, 0.4436, 0.7637], ["O", 0.1464, 0.3244, 0.9628], ["Hf", 0.2497, 0.4584, 0.756], ["O", 0.5504, 0.5004, 0.9606], ["O", 0.4812, 0.6341, 0.7787], ["O", 0.2999, 0.8708, 0.7178], ["O", 0.5971, 0.0213, 0.7263], ["O", 0.1846, 0.3336, 0.6636], ["O", 0.5084, 0.0286, 0.663], ["O", 0.6, 0.3775, 0.9054], ["O", 0.8415, 0.925, 0.8334], ["O", 0.325, 0.1622, 0.6608], ["Hf", 0.007, 0.1849, 0.6922], ["O", 0.0685, 0.3257, 0.7276], ["O", 0.77, 0.6393, 0.7187], ["Hf", 0.1948, 0.0069, 0.8748], ["O", 0.8431, 0.6807, 0.9646], ["O", 0.0145, 0.5304, 0.6647], ["Hf", 0.6538, 0.3817, 0.8073], ["O", 0.0974, 0.5311, 0.7669], ["O", 0.9236, 0.1512, 0.7793], ["O", 0.3197, 0.6768, 0.9619], ["O", 0.4879, 0.9957, 0.961], ["O", 0.3328, 0.9956, 0.9078], ["O", 0.8469, 0.6722, 0.9077], ["Hf", 0.6154, 0.1659, 0.6977], ["O", 0.6381, 0.144, 0.9091], ["Mg", 0.4582, 0.9602, 0.8234], ["Mg", 0.1002, 0.296, 0.8636], ["O", 0.9917, 0.0016, 0.6644], ["O", 0.0552, 0.2583, 0.9076], ["Mg", 0.2942, 0.6499, 0.8754], ["O", 0.031, 0.6325, 0.7178], ["O", 0.3216, 0.2282, 0.9041], ["O", 0.6313, 0.9948, 0.8495], ["O", 0.671, 0.8319, 0.6627], ["O", 0.033, 0.7061, 0.7957], ["O", 0.3032, 0.472, 0.8655], ["Hf", 0.1761, 0.6248, 0.8091], ["O", 0.4024, 0.4357, 0.7286], ["O", 0.3359, 0.6664, 0.661], ["Hf", 0.3623, 0.3418, 0.6889], ["O", 0.6916, 0.8475, 0.9617], ["O", 0.2348, 0.4674, 0.804], ["Hf", 0.2925, 0.8097, 0.9332], ["O", 0.9552, 0.4874, 0.962], ["Hf", 0.9669, 0.6135, 0.8755], ["Hf", 0.8433, 0.5256, 0.6939], ["Mg", 0.4379, 0.2885, 0.7519], ["Hf", 0.029, 0.0614, 0.7589], ["Hf", 0.774, 0.133, 0.8097], ["O", 0.6441, 0.3073, 0.9627], ["O", 0.4582, 0.3814, 0.83], ["Hf", 0.2891, 0.1688, 0.8126], ["O", 0.0888, 0.5602, 0.8495], ["O", 0.2354, 0.249, 0.771], ["Hf", 0.1282, 0.7647, 0.7544], ["O", 0.8602, 0.8405, 0.7701], ["O", 0.7924, 0.4672, 0.8503], ["O", 0.8936, 0.0115, 0.7188], ["O", 0.1795, 0.163, 0.7092], ["O", 0.3156, 0.6414, 0.7276], ["O", 0.5776, 0.6556, 0.8611], ["O", 0.8936, 0.2399, 0.8499], ["Hf", 0.6428, 0.981, 0.9323], ["O", 0.79, 0.3123, 0.7893], ["O", 0.8778, 0.4293, 0.9057], ["Hf", 0.6944, 0.867, 0.8644], ["Hf", 0.7797, 0.8172, 0.6969], ["O", 0.1803, 0.8434, 0.6643], ["Hf", 0.4974, 0.8447, 0.7514], ["Hf", 0.8706, 0.843, 0.9336], ["O", 0.5013, 0.4946, 0.6617], ["Hf", 0.9218, 0.8089, 0.8133], ["O", 0.7244, 0.6219, 0.8071], ["O", 0.4428, 0.1929, 0.7119], ["O", 0.0514, 0.9786, 0.9101], ["O", 0.6178, 0.2046, 0.8344], ["O", 0.372, 0.7291, 0.8331], ["O", 0.8188, 0.1564, 0.9605], ["Hf", 0.4731, 0.1884, 0.9282], ["O", 0.8355, 0.6795, 0.6635], ["O", 0.7889, 0.3419, 0.7176], ["O", 0.6844, 0.3517, 0.6642], ["O", 0.1003, 0.9223, 0.7342], ["Hf", 0.4361, 0.5644, 0.8257], ["O", 0.6288, 0.7757, 0.7297], ["O", 0.325, 0.1705, 0.9623], ["Hf", 0.768, 0.4933, 0.9367], ["O", 0.7757, 0.9309, 0.9067], ["O", 0.3086, 0.8083, 0.7782], ["O", 0.5969, 0.966, 0.7888]]}, "structure_after_r2scan": {"lattice_angstrom": [[9.228, 5.328, 0.0], [-9.228, 5.328, 0.0], [0.0, 0.0, 43.807]], "sites_fractional": [["Si", 0.0033, 0.5055, 0.6267], ["Si", 0.1694, 0.8356, 0.6263], ["Si", 0.9983, 0.0002, 0.6257], ["Si", 0.1704, 0.3353, 0.6255], ["Si", 0.336, 0.6685, 0.6246], ["Si", 0.3333, 0.1653, 0.6235], ["Si", 0.5025, 0.5018, 0.6248], ["Si", 0.6661, 0.8342, 0.6256], ["Si", 0.5011, 0.0039, 0.6259], ["Si", 0.6695, 0.3369, 0.6261], ["Si", 0.8338, 0.6704, 0.626], ["Si", 0.8332, 0.1674, 0.6273], ["C", 0.1681, 0.6691, 0.6114], ["C", 0.3336, 0.9995, 0.6108], ["C", 0.1662, 0.1674, 0.611], ["C", 0.335, 0.5009, 0.611], ["C", 0.5014, 0.8367, 0.6115], ["C", 0.502, 0.334, 0.6111], ["C", 0.6678, 0.6686, 0.6111], ["C", 0.8329, 0.002, 0.6116], ["C", 0.6694, 0.17, 0.612], ["C", 0.8357, 0.5035, 0.6121], ["C", 0.002, 0.835, 0.6121], ["C", 0.0017, 0.3358, 0.6133], ["Si", 0.1665, 0.6672, 0.5683], ["Si", 0.3331, 0.9993, 0.5679], ["Si", 0.1661, 0.1666, 0.568], ["Si", 0.3334, 0.4998, 0.568], ["Si", 0.5004, 0.8342, 0.5683], ["Si", 0.5007, 0.3334, 0.568], ["Si", 0.6669, 0.6669, 0.5681], ["Si", 0.833, 0.0005, 0.5684], ["Si", 0.6674, 0.1671, 0.5685], ["Si", 0.8338, 0.5006, 0.5685], ["Si", 0.0004, 0.8335, 0.5685], ["Si", 0.0001, 0.3337, 0.5689], ["C", 0.1667, 0.5, 0.5539], ["C", 0.3333, 0.8333, 0.5539], ["C", 0.1667, 1.0, 0.5539], ["C", 0.3333, 0.3333, 0.5539], ["C", 0.5, 0.6667, 0.5539], ["C", 0.5, 0.1667, 0.5539], ["C", 0.6667, 0.5, 0.5539], ["C", 0.8333, 0.8333, 0.5539], ["C", 0.6667, 1.0, 0.5539], ["C", 0.8333, 0.3333, 0.5539], ["C", 0.0, 0.6667, 0.5539], ["C", 0.0, 0.1667, 0.5539], ["Si", 0.1667, 0.5, 0.5106], ["Si", 0.3333, 0.8333, 0.5106], ["Si", 0.1667, 1.0, 0.5106], ["Si", 0.3333, 0.3333, 0.5106], ["Si", 0.5, 0.6667, 0.5106], ["Si", 0.5, 0.1667, 0.5106], ["Si", 0.6667, 0.5, 0.5106], ["Si", 0.8333, 0.8333, 0.5106], ["Si", 0.6667, 1.0, 0.5106], ["Si", 0.8333, 0.3333, 0.5106], ["Si", 0.0, 0.6667, 0.5106], ["Si", 0.0, 0.1667, 0.5106], ["C", 0.1667, 0.6667, 0.4962], ["C", 0.3333, 0.0, 0.4962], ["C", 0.1667, 0.1667, 0.4962], ["C", 0.3333, 0.5, 0.4962], ["C", 0.5, 0.8333, 0.4962], ["C", 0.5, 0.3333, 0.4962], ["C", 0.6667, 0.6667, 0.4962], ["C", 0.8333, 0.0, 0.4962], ["C", 0.6667, 0.1667, 0.4962], ["C", 0.8333, 0.5, 0.4962], ["C", 0.0, 0.8333, 0.4962], ["C", 0.0, 0.3333, 0.4962], ["Si", 0.1667, 0.6667, 0.4531], ["Si", 0.3333, 0.0, 0.4531], ["Si", 0.1667, 0.1667, 0.4531], ["Si", 0.3333, 0.5, 0.4531], ["Si", 0.5, 0.8333, 0.4531], ["Si", 0.5, 0.3333, 0.4531], ["Si", 0.6667, 0.6667, 0.4531], ["Si", 0.8333, 0.0, 0.4531], ["Si", 0.6667, 0.1667, 0.4531], ["Si", 0.8333, 0.5, 0.4531], ["Si", 0.0, 0.8333, 0.4531], ["Si", 0.0, 0.3333, 0.4531], ["C", 1.0, 0.5, 0.4389], ["C", 0.1667, 0.8333, 0.4389], ["C", 0.0, 0.0, 0.4389], ["C", 0.1667, 0.3333, 0.4389], ["C", 0.3333, 0.6667, 0.4389], ["C", 0.3333, 0.1667, 0.4389], ["C", 0.5, 0.5, 0.4389], ["C", 0.6667, 0.8333, 0.4389], ["C", 0.5, 1.0, 0.4389], ["C", 0.6667, 0.3333, 0.4389], ["C", 0.8333, 0.6667, 0.4389], ["C", 0.8333, 0.1667, 0.4389], ["Si", 1.0, 0.5, 0.3957], ["Si", 0.1667, 0.8333, 0.3957], ["Si", 0.0, 0.0, 0.3957], ["Si", 0.1667, 0.3333, 0.3957], ["Si", 0.3333, 0.6667, 0.3957], ["Si", 0.3333, 0.1667, 0.3957], ["Si", 0.5, 0.5, 0.3957], ["Si", 0.6667, 0.8333, 0.3957], ["Si", 0.5, 1.0, 0.3957], ["Si", 0.6667, 0.3333, 0.3957], ["Si", 0.8333, 0.6667, 0.3957], ["Si", 0.8333, 0.1667, 0.3957], ["C", 0.1667, 0.6667, 0.3813], ["C", 0.3333, 0.0, 0.3813], ["C", 0.1667, 0.1667, 0.3813], ["C", 0.3333, 0.5, 0.3813], ["C", 0.5, 0.8333, 0.3813], ["C", 0.5, 0.3333, 0.3813], ["C", 0.6667, 0.6667, 0.3813], ["C", 0.8333, 0.0, 0.3813], ["C", 0.6667, 0.1667, 0.3813], ["C", 0.8333, 0.5, 0.3813], ["C", 0.0, 0.8333, 0.3813], ["C", 0.0, 0.3333, 0.3813], ["H", 0.1667, 0.6667, 0.3568], ["H", 0.3333, 0.0, 0.3568], ["H", 0.1667, 0.1667, 0.3568], ["H", 0.3333, 0.5, 0.3568], ["H", 0.5, 0.8333, 0.3568], ["H", 0.5, 0.3333, 0.3568], ["H", 0.6667, 0.6667, 0.3568], ["H", 0.8333, 0.0, 0.3568], ["H", 0.6667, 0.1667, 0.3568], ["H", 0.8333, 0.5, 0.3568], ["H", 0.0, 0.8333, 0.3568], ["H", 0.0, 0.3333, 0.3568], ["Si", 0.9905, 0.4969, 0.9991], ["Si", 0.1653, 0.8303, 0.9994], ["Si", 0.9994, 0.0003, 0.0018], ["Si", 0.165, 0.333, 0.9997], ["Si", 0.3295, 0.6623, 0.9985], ["Si", 0.3304, 0.1652, 0.0004], ["Si", 0.5119, 0.4986, 0.9963], ["Si", 0.6692, 0.8318, 0.0001], ["Si", 0.4956, 0.9956, 1.0], ["Si", 0.6579, 0.3228, 0.0009], ["Si", 0.8338, 0.6685, 0.0024], ["Si", 0.8308, 0.163, 0.9991], ["C", 0.1621, 0.662, 0.0137], ["C", 0.3316, 0.9983, 0.014], ["C", 0.1657, 0.1668, 0.0146], ["C", 0.3376, 0.4985, 0.0116], ["C", 0.4989, 0.8303, 0.0131], ["C", 0.4968, 0.3293, 0.0145], ["C", 0.6667, 0.6668, 0.0147], ["C", 0.8326, 0.9995, 0.0148], ["C", 0.6641, 0.1608, 0.0142], ["C", 0.8256, 0.4958, 0.0144], ["C", 0.0017, 0.8341, 0.0149], ["C", 0.9969, 0.3323, 0.0135], ["Si", 0.1656, 0.6653, 0.0569], ["Si", 0.3332, 0.9997, 0.0573], ["Si", 0.1668, 0.167, 0.0576], ["Si", 0.3348, 0.4998, 0.0561], ["Si", 0.4998, 0.8327, 0.0569], ["Si", 0.4992, 0.333, 0.0573], ["Si", 0.6659, 0.6664, 0.0574], ["Si", 0.8331, 0.0001, 0.0576], ["Si", 0.6661, 0.1653, 0.0574], ["Si", 0.8316, 0.4989, 0.0575], ["Si", 0.0007, 0.8336, 0.0578], ["Si", 0.9994, 0.3332, 0.0569], ["C", 0.1667, 0.5, 0.0717], ["C", 0.3333, 0.8333, 0.0717], ["C", 0.1667, 1.0, 0.0717], ["C", 0.3333, 0.3333, 0.0717], ["C", 0.5, 0.6667, 0.0717], ["C", 0.5, 0.1667, 0.0717], ["C", 0.6667, 0.5, 0.0717], ["C", 0.8333, 0.8333, 0.0717], ["C", 0.6667, 1.0, 0.0717], ["C", 0.8333, 0.3333, 0.0717], ["C", 0.0, 0.6667, 0.0717], ["C", 0.0, 0.1667, 0.0717], ["Si", 0.1667, 0.5, 0.115], ["Si", 0.3333, 0.8333, 0.115], ["Si", 0.1667, 1.0, 0.115], ["Si", 0.3333, 0.3333, 0.115], ["Si", 0.5, 0.6667, 0.115], ["Si", 0.5, 0.1667, 0.115], ["Si", 0.6667, 0.5, 0.115], ["Si", 0.8333, 0.8333, 0.115], ["Si", 0.6667, 1.0, 0.115], ["Si", 0.8333, 0.3333, 0.115], ["Si", 0.0, 0.6667, 0.115], ["Si", 0.0, 0.1667, 0.115], ["C", 0.1667, 0.6667, 0.1294], ["C", 0.3333, 0.0, 0.1294], ["C", 0.1667, 0.1667, 0.1294], ["C", 0.3333, 0.5, 0.1294], ["C", 0.5, 0.8333, 0.1294], ["C", 0.5, 0.3333, 0.1294], ["C", 0.6667, 0.6667, 0.1294], ["C", 0.8333, 0.0, 0.1294], ["C", 0.6667, 0.1667, 0.1294], ["C", 0.8333, 0.5, 0.1294], ["C", 0.0, 0.8333, 0.1294], ["C", 0.0, 0.3333, 0.1294], ["Si", 0.1667, 0.6667, 0.1724], ["Si", 0.3333, 0.0, 0.1724], ["Si", 0.1667, 0.1667, 0.1724], ["Si", 0.3333, 0.5, 0.1724], ["Si", 0.5, 0.8333, 0.1724], ["Si", 0.5, 0.3333, 0.1724], ["Si", 0.6667, 0.6667, 0.1724], ["Si", 0.8333, 0.0, 0.1724], ["Si", 0.6667, 0.1667, 0.1724], ["Si", 0.8333, 0.5, 0.1724], ["Si", 0.0, 0.8333, 0.1724], ["Si", 0.0, 0.3333, 0.1724], ["C", 1.0, 0.5, 0.1867], ["C", 0.1667, 0.8333, 0.1867], ["C", 0.0, 0.0, 0.1867], ["C", 0.1667, 0.3333, 0.1867], ["C", 0.3333, 0.6667, 0.1867], ["C", 0.3333, 0.1667, 0.1867], ["C", 0.5, 0.5, 0.1867], ["C", 0.6667, 0.8333, 0.1867], ["C", 0.5, 1.0, 0.1867], ["C", 0.6667, 0.3333, 0.1867], ["C", 0.8333, 0.6667, 0.1867], ["C", 0.8333, 0.1667, 0.1867], ["Si", 1.0, 0.5, 0.2299], ["Si", 0.1667, 0.8333, 0.2299], ["Si", 0.0, 0.0, 0.2299], ["Si", 0.1667, 0.3333, 0.2299], ["Si", 0.3333, 0.6667, 0.2299], ["Si", 0.3333, 0.1667, 0.2299], ["Si", 0.5, 0.5, 0.2299], ["Si", 0.6667, 0.8333, 0.2299], ["Si", 0.5, 1.0, 0.2299], ["Si", 0.6667, 0.3333, 0.2299], ["Si", 0.8333, 0.6667, 0.2299], ["Si", 0.8333, 0.1667, 0.2299], ["C", 0.1667, 0.6667, 0.2443], ["C", 0.3333, 0.0, 0.2443], ["C", 0.1667, 0.1667, 0.2443], ["C", 0.3333, 0.5, 0.2443], ["C", 0.5, 0.8333, 0.2443], ["C", 0.5, 0.3333, 0.2443], ["C", 0.6667, 0.6667, 0.2443], ["C", 0.8333, 0.0, 0.2443], ["C", 0.6667, 0.1667, 0.2443], ["C", 0.8333, 0.5, 0.2443], ["C", 0.0, 0.8333, 0.2443], ["C", 0.0, 0.3333, 0.2443], ["H", 0.1667, 0.6667, 0.2687], ["H", 0.3333, 0.0, 0.2687], ["H", 0.1667, 0.1667, 0.2687], ["H", 0.3333, 0.5, 0.2687], ["H", 0.5, 0.8333, 0.2687], ["H", 0.5, 0.3333, 0.2687], ["H", 0.6667, 0.6667, 0.2687], ["H", 0.8333, 0.0, 0.2687], ["H", 0.6667, 0.1667, 0.2687], ["H", 0.8333, 0.5, 0.2687], ["H", 0.0, 0.8333, 0.2687], ["H", 0.0, 0.3333, 0.2687], ["O", 0.45, 0.1776, 0.7889], ["Mg", 0.8995, 0.3217, 0.7543], ["Mg", 0.9765, 0.3374, 0.9377], ["Hf", 0.1492, 0.1703, 0.9327], ["Hf", 0.2479, 0.0018, 0.6984], ["Hf", 0.7396, 0.2675, 0.872], ["O", 0.0006, 0.0033, 0.9639], ["Hf", 0.6519, 0.6237, 0.762], ["O", 0.1722, 0.8315, 0.9624], ["O", 0.3036, 0.9928, 0.8375], ["O", 0.0819, 0.9707, 0.797], ["Hf", 0.2081, 0.6681, 0.6933], ["Mg", 0.4449, 0.4027, 0.8802], ["O", 0.1572, 0.6775, 0.9007], ["O", 0.4853, 0.826, 0.909], ["O", 0.8365, 0.1688, 0.6657], ["O", 0.16, 0.1313, 0.8516], ["O", 0.0209, 0.7963, 0.8561], ["O", 0.6183, 0.4235, 0.7641], ["O", 0.1482, 0.3204, 0.9625], ["Hf", 0.2366, 0.4327, 0.7569], ["O", 0.5607, 0.4987, 0.9611], ["O", 0.4562, 0.5948, 0.779], ["O", 0.304, 0.8555, 0.7193], ["O", 0.6008, 0.0109, 0.7242], ["O", 0.1778, 0.328, 0.6641], ["O", 0.5027, 0.021, 0.6628], ["O", 0.5959, 0.3679, 0.9058], ["O", 0.8134, 0.8807, 0.839], ["O", 0.3294, 0.1599, 0.6609], ["Hf", 0.9999, 0.1622, 0.6919], ["O", 0.0501, 0.2844, 0.7305], ["O", 0.7532, 0.6196, 0.7191], ["Hf", 0.1895, 0.9876, 0.8749], ["O", 0.8466, 0.6801, 0.9647], ["O", 0.0097, 0.5245, 0.6648], ["Hf", 0.6408, 0.3642, 0.808], ["O", 0.0812, 0.5029, 0.7661], ["O", 0.9, 0.1193, 0.7825], ["O", 0.3225, 0.6702, 0.9616], ["O", 0.4897, 0.9912, 0.9611], ["O", 0.3334, 0.9861, 0.9077], ["O", 0.8386, 0.6634, 0.9078], ["Hf", 0.6225, 0.1585, 0.6963], ["O", 0.6374, 0.1372, 0.9091], ["Mg", 0.4245, 0.9105, 0.8199], ["Mg", 0.0778, 0.2598, 0.8634], ["O", 0.9899, 0.9992, 0.663], ["O", 0.0463, 0.2435, 0.9081], ["Mg", 0.2549, 0.6051, 0.8733], ["O", 0.0235, 0.6316, 0.718], ["O", 0.3178, 0.2167, 0.9042], ["O", 0.6017, 0.9553, 0.8448], ["O", 0.6666, 0.8294, 0.6627], ["O", 0.0089, 0.6765, 0.7955], ["O", 0.2784, 0.438, 0.8648], ["Hf", 0.1488, 0.5916, 0.8085], ["O", 0.393, 0.4145, 0.7292], ["O", 0.3325, 0.6645, 0.6614], ["Hf", 0.3558, 0.3344, 0.6882], ["O", 0.6911, 0.8437, 0.9623], ["O", 0.2109, 0.4356, 0.8043], ["Hf", 0.2974, 0.8009, 0.9322], ["O", 0.9543, 0.4826, 0.9623], ["Hf", 0.9568, 0.602, 0.8765], ["Hf", 0.8375, 0.517, 0.6942], ["Mg", 0.4288, 0.2663, 0.7518], ["Hf", 0.0103, 0.0413, 0.7606], ["Hf", 0.7445, 0.1082, 0.811], ["O", 0.6422, 0.2994, 0.9629], ["O", 0.4429, 0.3561, 0.8302], ["Hf", 0.2768, 0.1431, 0.8125], ["O", 0.0655, 0.5318, 0.8498], ["O", 0.2213, 0.2236, 0.7715], ["Hf", 0.113, 0.7542, 0.7559], ["O", 0.8458, 0.8166, 0.7706], ["O", 0.7841, 0.4618, 0.8505], ["O", 0.8878, 0.9851, 0.7185], ["O", 0.1792, 0.1503, 0.7068], ["O", 0.2972, 0.6133, 0.7269], ["O", 0.5486, 0.6256, 0.8629], ["O", 0.8703, 0.2108, 0.8511], ["Hf", 0.6507, 0.982, 0.9335], ["O", 0.7746, 0.2919, 0.79], ["O", 0.8729, 0.4228, 0.9067], ["Hf", 0.6567, 0.8375, 0.8677], ["Hf", 0.7576, 0.7944, 0.6976], ["O", 0.1798, 0.8393, 0.6647], ["Hf", 0.4779, 0.8333, 0.7479], ["Hf", 0.8686, 0.8378, 0.9332], ["O", 0.4981, 0.492, 0.6621], ["Hf", 0.9007, 0.7863, 0.815], ["O", 0.7023, 0.6002, 0.8077], ["O", 0.4462, 0.1771, 0.7122], ["O", 0.0512, 0.9673, 0.9105], ["O", 0.61, 0.1929, 0.8365], ["O", 0.3447, 0.6939, 0.8327], ["O", 0.8201, 0.154, 0.9612], ["Hf", 0.4704, 0.1786, 0.9285], ["O", 0.8298, 0.6723, 0.6639], ["O", 0.7897, 0.3348, 0.7175], ["O", 0.6822, 0.3462, 0.6641], ["O", 0.1144, 0.9248, 0.7362], ["Hf", 0.4134, 0.5343, 0.8259], ["O", 0.6088, 0.7555, 0.7303], ["O", 0.3249, 0.1668, 0.9624], ["Hf", 0.7599, 0.4886, 0.9382], ["O", 0.7738, 0.9251, 0.9067], ["O", 0.2883, 0.7839, 0.7795], ["O", 0.5741, 0.946, 0.7856]]}, "definitions": "The barrier for holes is the channel's valence edge less the insulator's, and that for electrons is the insulator's conduction edge less the channel's. By our own rule, the glass's valence edge passes over one filled level for every 20 anions, which in oxides usually puts it 0.2 to 0.7 eV under the highest, and with nitrogen can put it further. Its conduction edge passes over up to as many empty levels that are spread over fewer than ten atoms.", "run_times": ["r²SCAN and HSE06 on the channel's crystal (8 atoms): 8 s on 16 vCPUs (Intel Xeon).", "melt, quench and vibrations of the glass with PET-MAD, 6 runs (98 atoms): 1,162 to 2,651 s each on 4 vCPUs (AMD EPYC, Intel Xeon).", "r²SCAN relaxation of the glass in the DFT code, 6 runs (98 atoms): 187 to 298 s each on 16 vCPUs (AMD EPYC).", "levels of the glass in the DFT code, once with HSE06 and twice with dielectric-dependent PBE0, 6 runs (98 atoms): 358 to 426 s each on 16 vCPUs (AMD EPYC).", "melt and quench of the insulator on the channel with PET-MAD, 10 runs (278 atoms): 808 to 1,559 s each on 16 vCPUs (AMD EPYC, Intel Xeon).", "r²SCAN relaxation of the stack in the DFT code, 10 runs (374 atoms): 238 to 761 s each on 16 vCPUs (AMD EPYC, Intel Xeon)."]}